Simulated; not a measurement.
{"material": "amorphous SiO₂/largely crystalline HfO₂ with an oxide layer of 75% Li and 25% Dy", "family": "dipole layers between amorphous silica and largely crystalline hafnia", "design": {"dopant": "Li", "codopant": "Dy", "share": 25}, "added_cations_1e14_per_cm2": {"Dy": 1.81, "Li": 5.44}, "method": "Learned potentials made this structure. NEP89 quenched the two films, and PET-MAD relaxed them, and then, with every mass set to 25 u, melted the middle of the stack at 5000 K, held it at 3200 K for 4.5 ps, cooled it to 1400 K in 9 ps and then to 100 K, and relaxed it. r²SCAN in our DFT code at 500 eV (PAW, Γ point, dipole correction) then relaxed it for up to 12 steps, towards 0.12 eV/Å. Atoms tagged 0 stayed where the potentials put them, and those tagged 2 moved as one body. The undoped stacks' and crystalline oxides' values were calculated beforehand in our DFT code, with the same PAW files. A threshold shift is the vacuum step of a blank, which is the same stack with a layer of HfO₂, less this stack's. The learned potential is poor for open 4f shells, so it melted Y in place of Dy, and only the DFT relaxation tells the two apart. There Dy is trivalent, with its 4f electrons held in the core, so their levels are left out of the gap.", "check_against_measurements": "This method missed its check: for six elements, differences between mean shifts were 0.32 V off, where 0.25 was allowed and predicting no change gives 0.44. That supports a large change's direction, and not its size. The other quantities are unchecked. Measured with Dy alone, in other stacks: about −0.25 V from a 1 nm cap, of which an unknown share reached the interface (Van Elshocht et al., Journal of Vacuum Science and Technology B 27, 209, 2009). No measured shift was compared for Li.", "limits": "There is no silicon channel, gate metal or fixed charge, and the layer was put at the interface by hand. The potentials have no explicit long-range electrostatics. PET-MAD's energies favour large dipoles more than r²SCAN's do, so it probably exaggerates differences between layers. The slab's free faces can set its gap. The melt's height is fixed by an assumed volume for each oxide, which the added thickness mostly repeats.", "note": "This is one small glass. Its step scatters from glass to glass by 0.6 to 1.2 V, depending on the layer, so only the mean of many is a prediction. A state's shares are as our DFT code divides it among the atoms, and another division would give other shares.", "caution": "Some of these results are doubtful; see the notes after them.", "zero_of_the_shifts": "The blank only adds HfO₂ to HfO₂, which should shift nothing, yet its vacuum step lies 0.26 ± 0.05 V from that of the stack with no layer, for an unknown cause. So the zero of these shifts is unsure by about that much, and those from the blank were mostly more negative than the measured ones.", "threshold_shift_of_all_cells_V": {"mean": -0.707, "standard_error": 0.075, "cells": 128, "mean_from_the_stack_with_no_layer": -0.443}, "r2SCAN": {"vacuum_step_hafnia_less_silica_eV": -0.299, "slab_gap_eV": 3.384, "highest_filled_state_shares": {"O": 0.93, "Si": 0.05, "Hf": 0.0, "Li": 0.01, "Dy": 0.0}, "lowest_empty_state_shares": {"O": 0.58, "Si": 0.4, "Hf": 0.0, "Li": 0.02, "Dy": 0.0}, "threshold_shift_V": -1.319, "largest_force_left_eV_per_angstrom": 0.087, "dopants": {"Dy": {"effective_coordination_number": 5.44, "oxygen_bond_angstrom": 2.293, "share_of_its_oxygens_on_Si": 0.56, "share_of_its_oxygens_on_Hf": 0.56}, "Li": {"effective_coordination_number": 3.11, "oxygen_bond_angstrom": 1.973, "share_of_its_oxygens_on_Si": 0.78, "share_of_its_oxygens_on_Hf": 0.33}}, "Si_O_Si_bridges": 42, "oxygens_on_one_Si": 12, "O_O_bonds": 0}, "structure_from_the_learned_potentials": {"cell_angstrom": [10.5, 10.5, 28.0], "elements": "O O O O O O Si Si O Si Si O Si Si O O O Si O O O O O Si O Si O O O O O O Si O O Si Si Si O Si O O O O Si O O O Si O O Si Si Si O Si O O O Si O Si O O O Si O O O Si O O O Hf O Hf O O Hf O O O O O Hf Hf O O O O O O Hf O Hf O O O O Hf O O O O O O Hf Hf Hf Hf O O Hf O O O Hf Hf O O O Hf O O O Hf Hf Hf O Hf O O O Hf Hf O O Hf O O O O O Hf O Li Li Dy O O O Li Li Li Dy O O Li", "tags": "01001011010111000000111110000110010111011001010100001110001000111111111121122112221212221211211211112221111212112222212221212222212112111211211111111111111111", "positions_angstrom": [[6.141, 8.973, 7.471], [10.21, 5.433, 10.633], [9.391, 1.949, 9.23], [10.166, 5.298, 6.424], [1.012, 7.637, 9.944], [6.963, 2.756, 8.583], [8.357, 3.198, 9.345], [2.485, 10.107, 13.125], [1.742, 6.793, 5.652], [4.302, 8.676, 10.766], [8.683, 5.002, 7.031], [8.784, 0.632, 11.3], [9.626, 4.27, 11.661], [4.126, 1.238, 15.388], [5.403, 3.307, 6.625], [3.148, 7.397, 7.829], [1.824, 9.548, 8.154], [3.17, 6.574, 6.425], [3.683, 3.306, 8.603], [4.172, 9.455, 9.22], [3.346, 9.434, 11.819], [7.409, 2.436, 13.035], [7.412, 10.301, 13.186], [3.173, 3.895, 10.054], [5.859, 8.743, 11.266], [0.199, 6.823, 6.175], [8.494, 9.266, 6.747], [4.538, 7.1, 5.696], [6.724, 8.22, 5.175], [2.63, 2.717, 10.969], [0.119, 2.993, 11.698], [7.877, 6.436, 6.809], [0.592, 8.653, 8.741], [2.153, 5.133, 9.816], [10.077, 9.801, 9.224], [9.054, 0.423, 9.74], [7.907, 10.207, 14.722], [6.977, 2.419, 14.617], [7.638, 0.006, 8.985], [7.067, 7.603, 11.738], [10.382, 4.046, 15.329], [3.407, 5.007, 6.676], [8.854, 4.558, 8.604], [1.63, 6.277, 12.195], [5.357, 8.448, 6.114], [7.09, 7.033, 13.254], [4.016, 9.436, 6.456], [1.928, 3.482, 13.475], [8.147, 7.855, 5.965], [7.968, 3.675, 6.345], [6.979, 1.038, 6.637], [7.304, 10.127, 7.458], [1.602, 2.528, 12.238], [5.171, 5.871, 10.084], [6.187, 1.288, 11.157], [4.506, 4.257, 7.592], [0.11, 7.644, 7.577], [5.345, 5.358, 8.505], [7.996, 1.295, 15.251], [3.329, 9.028, 7.904], [9.567, 7.525, 5.197], [6.842, 2.643, 6.973], [6.597, 6.279, 10.702], [8.698, 10.167, 17.359], [4.115, 7.088, 10.389], [7.407, 1.019, 12.125], [4.554, 4.503, 10.782], [3.491, 0.24, 14.272], [8.255, 3.716, 10.88], [1.195, 6.176, 10.68], [1.519, 9.052, 13.772], [1.662, 0.936, 12.553], [10.299, 3.464, 22.823], [3.2, 8.981, 17.406], [8.39, 7.631, 16.801], [10.297, 10.154, 21.298], [5.048, 9.036, 21.01], [5.051, 8.102, 17.239], [5.07, 6.565, 18.692], [5.047, 6.314, 20.811], [5.048, 3.784, 21.001], [6.795, 3.464, 22.82], [8.699, 2.633, 17.57], [8.547, 9.039, 21.005], [4.984, 1.268, 18.662], [6.797, 4.902, 21.291], [10.3, 6.27, 22.763], [10.295, 1.02, 22.774], [6.837, 5.102, 19.166], [1.546, 9.034, 21.006], [10.336, 5.098, 19.09], [3.238, 7.628, 18.93], [1.546, 7.562, 22.394], [3.329, 10.296, 19.092], [3.521, 3.826, 17.403], [8.548, 3.789, 21.009], [9.431, 9.667, 14.91], [1.853, 7.563, 16.769], [6.9, 7.575, 18.923], [6.967, 8.961, 17.367], [5.055, 1.063, 20.814], [8.547, 6.316, 20.808], [3.294, 8.71, 22.825], [6.621, 10.332, 18.974], [10.272, 0.313, 19.283], [1.382, 10.016, 17.161], [6.889, 3.805, 17.598], [1.547, 2.315, 22.399], [8.619, 6.505, 18.629], [5.047, 7.563, 22.397], [1.73, 4.877, 17.136], [5.254, 2.667, 17.21], [10.3, 4.9, 21.291], [3.298, 6.267, 22.767], [1.552, 6.311, 20.809], [10.296, 8.711, 22.822], [3.297, 10.148, 21.296], [10.377, 8.463, 16.426], [6.797, 6.27, 22.766], [6.798, 8.712, 22.823], [8.548, 1.069, 20.814], [1.547, 0.947, 18.606], [1.549, 3.782, 21.005], [5.483, 1.806, 14.691], [3.299, 3.461, 22.822], [3.298, 4.9, 21.292], [8.546, 7.566, 22.393], [5.049, 2.316, 22.396], [3.3, 1.019, 22.766], [8.394, 1.05, 18.757], [1.543, 1.062, 20.816], [6.731, 9.447, 15.476], [10.371, 7.586, 18.387], [6.798, 10.154, 21.298], [10.291, 3.946, 17.232], [8.506, 5.154, 17.123], [3.353, 5.115, 19.139], [8.548, 2.316, 22.4], [0.739, 2.189, 17.307], [4.353, 0.29, 16.764], [6.802, 1.022, 22.774], [6.739, 2.337, 19.075], [5.109, 5.173, 17.211], [1.617, 6.4, 18.562], [9.423, 5.007, 13.065], [10.278, 8.743, 13.34], [1.435, 2.69, 15.118], [1.04, 5.482, 14.09], [3.203, 2.352, 18.75], [3.147, 2.485, 15.808], [8.468, 8.009, 11.136], [5.913, 0.024, 9.947], [8.716, 6.534, 10.072], [9.659, 1.055, 16.218], [8.261, 5.908, 14.765], [10.209, 7.005, 15.027], [7.122, 3.845, 15.346], [5.887, 3.089, 11.578]]}, "structure_after_r2SCAN": {"cell_angstrom": [10.5, 10.5, 28.0], "elements": "O O O O O O Si Si O Si Si O Si Si O O O Si O O O O O Si O Si O O O O O O Si O O Si Si Si O Si O O O O Si O O O Si O O Si Si Si O Si O O O Si O Si O O O Si O O O Si O O O Hf O Hf O O Hf O O O O O Hf Hf O O O O O O Hf O Hf O O O O Hf O O O O O O Hf Hf Hf Hf O O Hf O O O Hf Hf O O O Hf O O O Hf Hf Hf O Hf O O O Hf Hf O O Hf O O O O O Hf O Li Li Dy O O O Li Li Li Dy O O Li", "tags": "01001011010111000000111110000110010111011001010100001110001000111111111121122112221212221211211211112221111212112222212221212222212112111211211111111111111111", "positions_angstrom": [[6.141, 8.973, 7.471], [10.146, 5.469, 10.58], [9.391, 1.949, 9.23], [10.166, 5.298, 6.424], [1.001, 7.629, 9.951], [6.963, 2.756, 8.583], [8.349, 3.196, 9.331], [2.138, 9.944, 12.896], [1.742, 6.793, 5.652], [4.223, 8.626, 10.739], [8.683, 5.002, 7.031], [8.706, 0.606, 11.297], [9.579, 4.275, 11.583], [3.753, 0.878, 15.236], [5.403, 3.307, 6.625], [3.148, 7.397, 7.829], [1.824, 9.548, 8.154], [3.17, 6.574, 6.425], [3.683, 3.306, 8.603], [4.172, 9.455, 9.22], [3.174, 9.336, 11.701], [7.12, 2.278, 12.966], [7.157, 10.145, 13.016], [3.155, 3.911, 10.048], [5.769, 8.694, 11.258], [0.199, 6.823, 6.175], [8.494, 9.266, 6.747], [4.538, 7.1, 5.696], [6.724, 8.22, 5.175], [2.636, 2.754, 11.0], [0.084, 3.011, 11.545], [7.877, 6.436, 6.809], [0.592, 8.653, 8.741], [2.12, 5.132, 9.796], [10.077, 9.801, 9.224], [9.049, 0.431, 9.744], [7.536, 9.946, 14.576], [6.563, 2.136, 14.504], [7.638, 0.006, 8.985], [6.942, 7.556, 11.81], [9.931, 3.856, 15.163], [3.407, 5.007, 6.676], [8.854, 4.558, 8.604], [1.553, 6.122, 12.223], [5.357, 8.448, 6.114], [6.824, 6.862, 13.248], [4.016, 9.436, 6.456], [1.713, 3.39, 13.492], [8.147, 7.855, 5.965], [7.968, 3.675, 6.345], [6.979, 1.038, 6.637], [7.304, 10.127, 7.458], [1.515, 2.511, 12.178], [5.168, 5.861, 10.07], [6.099, 1.191, 10.966], [4.506, 4.257, 7.592], [0.11, 7.644, 7.577], [5.345, 5.358, 8.505], [7.566, 1.015, 15.163], [3.329, 9.028, 7.904], [9.567, 7.525, 5.197], [6.842, 2.643, 6.973], [6.6, 6.319, 10.634], [8.288, 9.777, 17.18], [4.074, 7.044, 10.35], [7.242, 0.906, 12.016], [4.55, 4.5, 10.77], [3.083, -0.169, 14.193], [8.193, 3.697, 10.858], [1.157, 6.152, 10.696], [0.999, 8.94, 13.248], [1.542, 0.909, 12.383], [9.872, 3.092, 22.615], [2.804, 8.626, 17.21], [7.936, 7.284, 16.608], [9.87, 9.783, 21.09], [4.621, 8.665, 20.803], [4.624, 7.712, 17.007], [4.648, 6.205, 18.491], [4.62, 5.943, 20.603], [4.621, 3.413, 20.793], [6.369, 3.094, 22.613], [8.31, 2.292, 17.421], [8.12, 8.668, 20.797], [4.57, 0.915, 18.477], [6.37, 4.532, 21.084], [9.873, 5.899, 22.555], [9.868, 0.65, 22.567], [6.407, 4.762, 18.976], [1.12, 8.663, 20.798], [9.951, 4.748, 18.879], [2.817, 7.282, 18.735], [1.12, 7.191, 22.187], [2.902, 9.94, 18.885], [3.106, 3.465, 17.214], [8.121, 3.418, 20.801], [9.058, 9.42, 14.763], [1.458, 7.227, 16.559], [6.463, 7.24, 18.725], [6.507, 8.608, 17.143], [4.628, 0.692, 20.606], [8.12, 5.945, 20.601], [2.868, 8.339, 22.617], [6.192, 9.97, 18.758], [9.855, -0.026, 19.067], [0.982, 9.682, 16.962], [6.483, 3.449, 17.434], [1.12, 1.944, 22.192], [8.188, 6.179, 18.449], [4.62, 7.192, 22.19], [1.344, 4.556, 16.872], [4.843, 2.319, 17.034], [9.873, 4.53, 21.084], [2.871, 5.896, 22.559], [1.125, 5.94, 20.601], [9.869, 8.34, 22.614], [2.87, 9.777, 21.089], [9.921, 8.213, 16.311], [6.37, 5.9, 22.558], [6.371, 8.341, 22.616], [8.122, 0.698, 20.606], [1.13, 0.609, 18.398], [1.122, 3.411, 20.797], [5.078, 1.485, 14.482], [2.872, 3.09, 22.614], [2.872, 4.529, 21.084], [8.12, 7.195, 22.186], [4.622, 1.946, 22.188], [2.873, 0.648, 22.558], [7.972, 0.681, 18.557], [1.117, 0.691, 20.609], [6.334, 9.158, 15.252], [9.95, 7.246, 18.22], [6.371, 9.783, 21.091], [9.873, 3.615, 17.052], [8.097, 4.815, 16.974], [2.911, 4.758, 18.933], [8.121, 1.945, 22.192], [0.339, 1.858, 17.077], [4.023, -0.075, 16.599], [6.375, 0.65, 22.566], [6.327, 1.974, 18.893], [4.68, 4.816, 17.03], [1.207, 6.053, 18.348], [9.308, 4.973, 12.974], [9.726, 8.638, 12.851], [1.045, 2.444, 14.984], [0.829, 5.379, 14.146], [2.786, 1.998, 18.563], [2.742, 2.084, 15.66], [8.407, 8.01, 11.397], [5.892, -0.174, 9.872], [8.66, 6.617, 10.202], [9.301, 0.74, 16.028], [7.993, 5.6, 14.691], [9.845, 6.756, 14.968], [6.683, 3.549, 15.244], [5.773, 2.968, 11.46]]}, "notes_on_the_results": {"known_limit": "Where our DFT code holds a lanthanide's 4f shell in the core, it uses pslibrary's PAW files with an added f projector. That projector was set by agreement with VASP, so a repeat in VASP isn't wholly independent. "}, "run_times": ["melt and quench of 2 cells with the learned potential PET-MAD, 64 runs (158 atoms): 2,567 to 4,824 s each on 4 vCPUs (AMD EPYC, Intel Xeon).", "r²SCAN relaxation in our DFT code, 128 runs (158 atoms): 110 to 700 s each on 16 vCPUs (AMD EPYC, Intel Xeon).", "HSE06 single point in our DFT code, 4 runs (158 atoms): 462 to 659 s each on 16 vCPUs (AMD EPYC)."]}